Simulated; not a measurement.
{"series": "S in place of Si at the dislocations of Si", "what_changes": "the dislocation", "about": "These values are gathered from the members' own records, and the series may have further members that aren't given here. A pair of members is compared in the methods that have both. The methods disagree on it if two put it in opposite orders, each by more than any stated margin, and it's otherwise too close to tell if one is within that margin. Signs are counted likewise. A percentage is null where the mean size is within the margin. Agreement between methods doesn't show that they're right.", "quantities": [{"quantity": "the binding energy at the best place found, with the Fermi level at mid-gap unless a note says otherwise, in eV (positive for attraction)", "methods_and_checks": ["Plane-wave PAW DFT, on periodic arrays of dislocations 1 to 4 nm apart. r²SCAN relaxed the structures, and the other methods are single points. This kind of calculation missed its small check against measurements. In Si, r²SCAN binds neutral O 44% and neutral B 90% more strongly than measured, and neutral Au 53% more weakly, though measurements average over sites. A weaker check of sites, mostly against images of nitride alloys, passed with 9 of 10: in eight cases in GaN, AlN and diamond (four from one experiment) r²SCAN puts the solute on the observed side of the core, as its size alone would, and in GaN it picks the dislocation that gathers more Al, but not the one that gathers more Mg. Binding energies in other hosts, and the charge levels, are unchecked."], "members": [{"member": "30° Shockley partial", "note": "Its charge is 0 at the core and +1 in the perfect crystal.", "r²SCAN": 1.08, "HSE06": 1.07, "dielectric-dependent r²SCAN hybrid": 1.12}, {"member": "90° Shockley partial (double period)", "note": "Its charge is 0 at the core and +1 in the perfect crystal.", "r²SCAN": 1.28, "HSE06": 1.29, "dielectric-dependent r²SCAN hybrid": 1.32}, {"member": "90° Shockley partial (single period)", "note": "Its charge is 0 at the core and +1 in the perfect crystal. Its record lists doubts.", "r²SCAN": 1.47, "HSE06": 1.46, "dielectric-dependent r²SCAN hybrid": 1.5}, {"member": "Frank partial of interstitial type", "note": "Its charge is 0 at the core and +1 in the perfect crystal.", "r²SCAN": 1.52, "HSE06": 1.58, "dielectric-dependent r²SCAN hybrid": 1.57}, {"member": "Frank partial of vacancy type", "note": "Its charge is 0 at the core and +1 in the perfect crystal.", "r²SCAN": 1.86, "HSE06": 1.88, "dielectric-dependent r²SCAN hybrid": 1.92}, {"member": "perfect 60° dislocation (glide set)", "note": "Its charge is 0 at the core and +1 in the perfect crystal. In r²SCAN the clean cell would itself take up charge at that Fermi level, so the neutral line isn't the true reference there.", "r²SCAN": 1.76, "HSE06": 1.74, "dielectric-dependent r²SCAN hybrid": 1.81}, {"member": "perfect screw dislocation (glide set)", "note": "Its charge is 0 at the core and +1 in the perfect crystal. Its record lists doubts.", "r²SCAN": 1.36, "HSE06": 1.38, "dielectric-dependent r²SCAN hybrid": 1.4}], "agreement": {"margin": 0.03, "all methods": {"on_each_member's_sign": {"agree": 7, "disagree": 0}, "on_each_pair's_order": {"agree": 21, "disagree": 0}}, "HSE06 against r²SCAN": {"on_each_member's_sign": {"agree": 7, "disagree": 0}, "on_each_pair's_order": {"agree": 21, "disagree": 0}, "mean_difference": 0.01, "mean_absolute_difference_as_percent_of_the_mean_size": 1.5, "mean_absolute_difference_in_changes_between_members_as_percent_of_their_mean_size": 9.5}, "dielectric-dependent r²SCAN hybrid against r²SCAN": {"on_each_member's_sign": {"agree": 7, "disagree": 0}, "on_each_pair's_order": {"agree": 21, "disagree": 0}, "mean_difference": 0.0443, "mean_absolute_difference_as_percent_of_the_mean_size": 3.0, "mean_absolute_difference_in_changes_between_members_as_percent_of_their_mean_size": 3.5}}}]}